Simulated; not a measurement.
{"formula": "InAlP2", "space_group": "P-4m2", "property": "a dopant's or impurity's charge states, levels and formation energy", "of": {"defect": "Na on In's site"}, "series": ["Guests on In's site in InAlP2 (P-4m2)", "Na on In's site in different crystals"], "results": {"r²SCAN": {"method": {"name": "r²SCAN supercell at one k-point, searched from several starting structures in PBEsol, corrected for its size, and set against HSE06's band edges", "program": "VASP 6.6.1 for the supercells and the alignment of the band edges, and our DFT code for the host's permittivities, gap in HSE06 and competing phases, with our own scripts for the search, the relaxations and the size correction", "known_error": "As it's run here, against 16 measured levels of s and p elements on a site (12 in Si or Ge), this method was 0.09 eV off on average, or 7% of the gap (34% at worst), where guessing mid-gap is 31% off. That passed our mark. It gave no value for 2 more. The tests of the method as it's run here weren't blind: the calculation, and our rules for which values count, were refined after results on those cases had been seen, though nothing was fitted to them. Formation energies were checked only for 8 interstitial 3d metals in Si, and were 0.43 eV (16%) from measured ones on average, and mostly too low.", "formation_energies": "They are VASP's, all raised by 0.01 eV, which is our DFT code's difference from it on single points at a charge of −2, each with its own elements. That is because VASP's PAW files here are lighter."}, "values": {"host_band_gap_in_HSE06_eV": 2.27, "stable_charges": [1, -1, -2], "transition_levels": [{"charges": "+1/-1", "above_valence_band_eV": 0.4, "below_conduction_band_eV": 1.87}, {"charges": "-1/-2", "above_valence_band_eV": 0.98, "below_conduction_band_eV": 1.29}], "formation_energy_with_fermi_level_at_valence_band_top_eV": {"+1": 2.6, "0": 3.11, "-1": 3.4, "-2": 4.38}, "formation_energy_with_fermi_level_in_mid_gap_eV": 2.11, "growth_for_these_energies": {"favours_the_defect": "most", "chemical_potentials_from_elements_at_0_K_eV": {"Na": -0.73, "In": -0.47}, "in_equilibrium_with": ["the phases into which the crystal would decompose, in its place", "solid InP from the Materials Project", "solid NaP from the Materials Project"]}, "unpaired_electrons": {"+1": 1, "-1": 1, "-2": 0}, "capture_of_a_carrier": {"charge_before": -1, "captures": "electron", "zero_phonon_line_eV": 1.29, "relaxation_energy_eV": 0.19, "mean_phonon_energy_meV": 35, "huang_rhys_factor": 5.5, "classical_barrier_to_nonradiative_capture_eV": 1.55, "emission_peak_if_radiative_eV": 1.09, "emission_width_at_300_K_eV": 0.25}, "further_charges_may_be_stable": true}, "bader_charges": {"method": "Bader's partition of r²SCAN's density in our DFT code, on VASP's structures and spins, in units of e. They are usually much smaller than formal charges.", "by_the_cell's_charge": {"+1": {"guest": 0.83, "atom_that_it_replaces": 0.97, "nearest_neighbours": [{"element": "P", "count": 4, "mean_charge": -1.52, "in_the_perfect_crystal": -1.59}]}, "−1": {"guest": 0.79, "atom_that_it_replaces": 0.97, "nearest_neighbours": [{"element": "P", "count": 4, "mean_charge": -1.7, "in_the_perfect_crystal": -1.59}]}, "−2": {"guest": 0.79, "atom_that_it_replaces": 0.97, "nearest_neighbours": [{"element": "P", "count": 4, "mean_charge": -1.81, "in_the_perfect_crystal": -1.59}]}}}, "second_code": {"method": "Our DFT code repeated the stable states in r²SCAN as single points on VASP's structures and spins, with its own PAW files and its own energies of the elements. It then searched each for a lower electronic state, with the spin free and the atoms held. The structures, the band edges, any change in a larger supercell and any hydrogen-like estimate are taken from the first calculation, so those aren't checked.", "levels_above_valence_band": {"(+1/−1)": {"VASP_eV": 0.4, "dft_eV": 0.41, "difference_as_percent_of_the_gap": 0.2}, "(−1/−2)": {"VASP_eV": 0.98, "dft_eV": 0.97, "difference_as_percent_of_the_gap": -0.7}}, "formation_energy_from_the_elements_in_mid_gap": {"VASP_eV": 1.83, "dft_eV": 1.85, "difference_as_percent": 0.8}, "search_by_charge": {"+1": "It found no state more than 0.05 eV lower.", "−1": "It found no state more than 0.05 eV lower.", "−2": "It found no state more than 0.05 eV lower."}}, "g0w0": {"method": "Our DFT code ran G₀W₀ from r²SCAN, without spin–orbit coupling, on the host's own cell, with a k-mesh of 4×4×3, and on the defect's closed shells, with the supercell's 48 sites and one k-point. A closed shell's quasiparticle gives the level with the atoms held, and our own code corrects that for the cell's size, taking its charge as a point. VASP's energy of the relaxation that follows is added where an electron leaves, and subtracted where one arrives. A level that takes several electrons at once is the mean of its steps. These levels weren't converged in the cell's size or checked against measurements, and a d or f level can depend strongly on the functional from which G₀W₀ starts.", "host's_gap_eV": 2.49, "levels": {"(−1/−2)": {"r²SCAN's_level_as_percent_of_HSE06's_gap": 43, "G₀W₀'s_level_above_its_valence_band_eV": 1.02, "as_percent_of_its_gap": 41, "steps": [{"from_charge": -2, "to_charge": -1, "G₀W₀'s_level_with_the_atoms_held_eV": 0.88, "r²SCAN's_relaxation_energy_eV": 0.14}]}}}}, "HSE06": {"method": {"name": "HSE06 supercell at one k-point, with the atoms relaxed from where r²SCAN left them after a search in PBEsol, and also from where the other hybrid did, and corrected for its size", "program": "Our DFT code, after the semilocal runs in VASP 6.6.1, with our own scripts for the search, the relaxations and the size correction", "known_error": "As it's run here, against 18 measured levels of s and p elements on a site (13 in Si or Ge), this method was 0.08 eV off on average, or 9% of the gap (36% at worst), and mostly too high, where guessing mid-gap is 32% off. That passed our mark. The tests of the method as it's run here weren't blind: the calculation, and our rules for which values count, were refined after results on those cases had been seen, though nothing was fitted to them."}, "values": {"host_band_gap_eV": 2.27, "stable_charges": [1, 0, -1, -2], "transition_levels": [{"charges": "+1/0", "above_valence_band_eV": 0.36, "below_conduction_band_eV": 1.91}, {"charges": "0/-1", "above_valence_band_eV": 0.49, "below_conduction_band_eV": 1.77}, {"charges": "-1/-2", "above_valence_band_eV": 0.85, "below_conduction_band_eV": 1.41}], "capture_of_a_carrier": {"charge_before": -1, "captures": "electron", "zero_phonon_line_eV": 1.41, "relaxation_energy_eV": 0.2, "mean_phonon_energy_meV": 35, "huang_rhys_factor": 5.6, "classical_barrier_to_nonradiative_capture_eV": 1.88, "emission_peak_if_radiative_eV": 1.21, "emission_width_at_300_K_eV": 0.25}, "further_charges_may_be_stable": true}}, "DD-RSH-CAM": {"method": {"name": "DD-RSH-CAM supercell at one k-point, with the atoms relaxed from where r²SCAN left them after a search in PBEsol, and also from where the other hybrid did, and corrected for its size", "program": "Our DFT code, after the semilocal runs in VASP 6.6.1, with our own scripts for the search, the relaxations and the size correction", "known_error": "As it's run here, against 16 measured levels of s and p elements on a site (13 in Si or Ge), this method was 0.10 eV off on average, or 10% of the gap (42% at worst), and mostly too high, where guessing mid-gap is 31% off. That passed our mark. It gave no value for 2 more. The tests of the method as it's run here weren't blind: the calculation, and our rules for which values count, were refined after results on those cases had been seen, though nothing was fitted to them."}, "values": {"host_band_gap_eV": 2.38, "stable_charges": [1, 0, -1, -2], "transition_levels": [{"charges": "+1/0", "above_valence_band_eV": 0.41, "below_conduction_band_eV": 1.96}, {"charges": "0/-1", "above_valence_band_eV": 0.59, "below_conduction_band_eV": 1.79}, {"charges": "-1/-2", "above_valence_band_eV": 0.96, "below_conduction_band_eV": 1.41}], "capture_of_a_carrier": {"charge_before": -1, "captures": "electron", "zero_phonon_line_eV": 1.41, "relaxation_energy_eV": 0.2, "mean_phonon_energy_meV": 35, "huang_rhys_factor": 5.7, "classical_barrier_to_nonradiative_capture_eV": 1.86, "emission_peak_if_radiative_eV": 1.21, "emission_width_at_300_K_eV": 0.26}, "further_charges_may_be_stable": true}}}, "agreement": "The functionals r²SCAN, HSE06 and DD-RSH-CAM agree that this defect can turn positive (a donor level) or negative (an acceptor level), but not on its charges: in r²SCAN it is stable at a charge of +1, −1 and −2; in HSE06 and DD-RSH-CAM at +1, 0, −1 and −2. A level counts here however deep it is, and needn't dope the crystal. Further charges may be stable in each. Of the levels that can be compared, (−1/−2) differs most: r²SCAN, HSE06 and DD-RSH-CAM put it 43%, 37% and 40% of the way up their gaps, and differ by 6% of the gap. These results aren't independent: the hybrids start from r²SCAN's structures and spins, or from each other's, and try no other charge, and r²SCAN takes HSE06's band edges.", "formation_energy_from_the_elements_in_mid_gap": {"about": "The guest comes from its element at 0 K, and any atom that it replaces returns to its own, so no compound limits their chemical potentials. The Fermi level is in the middle of HSE06's gap, and each method has its own lowest charge there. The elements have r²SCAN's structures and magnetic orders in each method, but for weak moments and moves worth under 0.05 eV, and any change that r²SCAN found in a larger supercell is added in each. Unless it's noted otherwise, the r²SCAN and rev-vdW-DF2 values are VASP's, shifted by our DFT code's difference from it on single points in r²SCAN. The HSE06 value comes from the same code and supercells as its levels, with no dispersion forces. The rev-vdW-DF2 value comes from single points in VASP on r²SCAN's structures and spins, at each charge within 0.5 eV of the lowest in r²SCAN. HSE06's and rev-vdW-DF2's formation energies haven't been checked against measurements.", "r²SCAN": {"program": "VASP, shifted towards our DFT code", "charge": -2, "energy_eV": 1.85}, "HSE06": {"program": "our DFT code", "charge": -2, "energy_eV": 1.93, "by_charge_with_fermi_level_at_valence_band_top_eV": {"+1": 2.5, "0": 2.85, "−1": 3.34, "−2": 4.2}}, "rev-vdW-DF2": {"program": "VASP, shifted towards our DFT code", "charge": -2, "energy_eV": 1.58}, "agreement": {"on_the_sign": "they agree", "spread_eV": 0.35, "spread_as_percent_of_the_mean_size": 20}}, "explaining_quantities": {"about": "These are for the first supercell, and the charges that came out stable, except those whose energy is only an estimate. Each functional relaxes from the last one's structure, and stops once it's predicted to gain under 8 meV more (16 in r²SCAN, after its first step), so distances may be a few hundredths of an Å off its own minimum, or still the last one's. One k-point can split bonds that should be equal, by as much as 6% for a soft centre in a narrow gap, and so a splitting of that size doesn't show a real distortion. A guest's move off its site may be false too. Orbitals are Kohn–Sham ones at the supercell's one k-point, which misses the band edges, and count from that functional's own valence-band top with no correction for the cell's charge, so they aren't transition levels. The nearest atoms needn't all be bonded.", "host_band_edges_on_r²SCAN's_structure_with_the_mean_potentials_aligned": {"r²SCAN": {"valence_band_top_eV": 0.0, "conduction_band_bottom_eV": 1.92}, "HSE06": {"valence_band_top_eV": -0.27, "conduction_band_bottom_eV": 2.0}}, "host_static_permittivity_in_r²SCAN_principal_values": [10.9, 10.9, 11.0], "r²SCAN": {"moments_and_shares": "within VASP's atomic spheres", "nearest_atoms_of_the_replaced_atom_Å": {"P": [2.54, 2.54, 2.54, 2.54]}, "by_charge": {"+1": {"nearest_atoms_Å": {"P": [2.73, 2.77, 2.8, 2.82]}, "guest_off_its_site_Å": 0.62, "largest_move_of_a_host_atom_Å": 0.91, "the_cell's_moment_μB": 1, "moment_on_the_guest_μB": 0.0, "highest_filled_orbital": {"eV": -0.17, "percent_on_the_guest": 1}, "lowest_empty_orbital": {"eV": 0.38, "percent_on_the_guest": 1}}, "-1": {"nearest_atoms_Å": {"P": [2.63, 2.63, 2.67, 2.68]}, "guest_off_its_site_Å": 0.05, "largest_move_of_a_host_atom_Å": 0.19, "the_cell's_moment_μB": 1, "moment_on_the_guest_μB": 0.01, "highest_filled_orbital": {"eV": 0.13, "percent_on_the_guest": 2}, "lowest_empty_orbital": {"eV": 0.36, "percent_on_the_guest": 2}}, "-2": {"nearest_atoms_Å": {"P": [2.61, 2.62, 2.62, 2.62]}, "guest_off_its_site_Å": 0.01, "largest_move_of_a_host_atom_Å": 0.11, "the_cell's_moment_μB": 0, "highest_filled_orbital": {"eV": 0.3, "percent_on_the_guest": 2}, "lowest_empty_orbital": {"eV": 2.26, "percent_on_the_guest": 0}}}}, "HSE06": {"moments_and_shares": "Hirshfeld's and Voronoi's, in our DFT code", "nearest_atoms_of_the_replaced_atom_Å": {"P": [2.53, 2.53, 2.54, 2.54]}, "by_charge": {"+1": {"nearest_atoms_Å": {"P": [2.71, 2.77, 2.79, 2.83]}, "guest_off_its_site_Å": 0.62, "largest_move_of_a_host_atom_Å": 0.91, "the_cell's_moment_μB": 1, "moment_on_the_guest_μB": 0.02, "highest_filled_orbital": {"eV": -0.21, "percent_on_the_guest": 4}, "lowest_empty_orbital": {"eV": 0.71, "percent_on_the_guest": 4}}, "0": {"nearest_atoms_Å": {"P": [2.65, 2.68, 2.73, 2.75]}, "guest_off_its_site_Å": 0.23, "largest_move_of_a_host_atom_Å": 0.4, "the_cell's_moment_μB": 2, "moment_on_the_guest_μB": 0.07, "highest_filled_orbital": {"eV": -0.14, "percent_on_the_guest": 6}, "lowest_empty_orbital": {"eV": 0.74, "percent_on_the_guest": 5}}, "-1": {"nearest_atoms_Å": {"P": [2.62, 2.62, 2.68, 2.68]}, "guest_off_its_site_Å": 0.04, "largest_move_of_a_host_atom_Å": 0.2, "the_cell's_moment_μB": 1, "moment_on_the_guest_μB": 0.03, "highest_filled_orbital": {"eV": 0.05, "percent_on_the_guest": 5}, "lowest_empty_orbital": {"eV": 0.7, "percent_on_the_guest": 5}}, "-2": {"nearest_atoms_Å": {"P": [2.61, 2.61, 2.62, 2.62]}, "guest_off_its_site_Å": 0.01, "largest_move_of_a_host_atom_Å": 0.12, "the_cell's_moment_μB": 0, "highest_filled_orbital": {"eV": 0.22, "percent_on_the_guest": 5}, "lowest_empty_orbital": {"eV": 2.65, "percent_on_the_guest": 1}}}}, "DD-RSH-CAM": {"moments_and_shares": "Hirshfeld's and Voronoi's, in our DFT code", "nearest_atoms_of_the_replaced_atom_Å": {"P": [2.54, 2.54, 2.54, 2.54]}, "by_charge": {"+1": {"nearest_atoms_Å": {"P": [2.7, 2.76, 2.79, 2.83]}, "guest_off_its_site_Å": 0.62, "largest_move_of_a_host_atom_Å": 0.91, "the_cell's_moment_μB": 1, "moment_on_the_guest_μB": 0.02, "highest_filled_orbital": {"eV": -0.22, "percent_on_the_guest": 4}, "lowest_empty_orbital": {"eV": 0.89, "percent_on_the_guest": 4}}, "0": {"nearest_atoms_Å": {"P": [2.65, 2.67, 2.72, 2.73]}, "guest_off_its_site_Å": 0.23, "largest_move_of_a_host_atom_Å": 0.37, "the_cell's_moment_μB": 2, "moment_on_the_guest_μB": 0.07, "highest_filled_orbital": {"eV": -0.13, "percent_on_the_guest": 6}, "lowest_empty_orbital": {"eV": 0.91, "percent_on_the_guest": 6}}, "-1": {"nearest_atoms_Å": {"P": [2.61, 2.61, 2.67, 2.67]}, "guest_off_its_site_Å": 0.05, "largest_move_of_a_host_atom_Å": 0.19, "the_cell's_moment_μB": 1, "moment_on_the_guest_μB": 0.03, "highest_filled_orbital": {"eV": 0.06, "percent_on_the_guest": 5}, "lowest_empty_orbital": {"eV": 0.89, "percent_on_the_guest": 5}}, "-2": {"nearest_atoms_Å": {"P": [2.61, 2.61, 2.61, 2.61]}, "guest_off_its_site_Å": 0.01, "largest_move_of_a_host_atom_Å": 0.11, "the_cell's_moment_μB": 0, "highest_filled_orbital": {"eV": 0.23, "percent_on_the_guest": 5}, "lowest_empty_orbital": {"eV": 2.77, "percent_on_the_guest": 1}}}}}, "structure": {"host": {"relaxed_in": "r²SCAN", "relaxed_by": "our DFT code", "cell": {"a": 4.016, "c": 5.694}, "sites": [["In", "1a", 0, 0, 0], ["Al", "1c", 0.5, 0.5, 0.5], ["P", "2g", 0, 0.5, 0.2724]], "starting_structure": "a calculated one, made by putting other elements into a structure from the Materials Project or the Crystallography Open Database and relaxing it with the learned potential PET-OMat"}, "defect_in_r²SCAN": {"supercell_vectors_Å": [[-4.016, -8.033, -5.694], [4.016, -8.033, 5.694], [-8.033, 4.016, 5.694]], "the_16_nearest_atoms_from_the_guest_by_charge_Å": {"+1": [["P", -2.4, 0.02, -1.31], ["P", -0.55, -1.94, 1.9], ["P", -0.61, 1.99, 1.88], ["P", 2.08, -0.22, -1.9], ["In", 3.58, -0.03, 0.27], ["Al", 1.19, -2.29, -2.63], ["Al", 1.53, 2.02, -2.78], ["In", -0.56, 3.94, 0.26], ["In", -0.6, -3.94, 0.32], ["Al", 1.4, 2.05, 3.13], ["Al", 1.44, -1.99, 3.16], ["Al", -2.58, 1.98, -2.59], ["Al", -2.61, -1.96, -2.59], ["P", 3.39, 1.99, 1.78], ["P", 3.43, -2.02, 1.81], ["P", 1.43, 3.92, -1.34]], "-1": [["P", 2.02, -0.01, -1.68], ["P", -2.02, -0.01, -1.68], ["P", 0.0, 2.08, 1.67], ["P", -0.01, -2.08, 1.68], ["In", 0.0, -3.93, -0.05], ["In", 0.0, 3.93, -0.06], ["In", 3.94, 0.01, -0.08], ["In", -3.96, -0.02, -0.12], ["Al", -2.04, 2.02, 2.84], ["Al", 2.02, -2.02, 2.86], ["Al", -2.04, -2.02, 2.86], ["Al", 2.03, 2.04, 2.86], ["Al", 2.02, 1.96, -2.92], ["Al", -2.03, 1.97, -2.91], ["Al", -2.03, -1.98, -2.91], ["Al", 2.03, -1.98, -2.92]], "-2": [["P", 0.01, -2.03, 1.65], ["P", 0.02, 2.04, 1.64], ["P", -2.03, -0.01, -1.66], ["P", 2.04, -0.01, -1.65], ["In", 0.01, -3.93, 0.04], ["In", 0.0, 3.93, 0.03], ["In", -3.94, -0.01, -0.07], ["In", 3.94, 0.01, -0.04], ["Al", -1.97, 2.04, 2.85], ["Al", -1.97, -2.03, 2.86], ["Al", 2.03, 1.97, -2.88], ["Al", 1.98, -2.04, 2.87], ["Al", -2.04, 1.97, -2.87], ["Al", -2.04, -1.98, -2.87], ["Al", 1.99, 2.05, 2.87], ["Al", 2.05, -1.98, -2.88]]}}}, "notes": {"on all the methods": ["Charges from +3 to −2 were calculated, in a supercell of 48 atoms whose images lie 10.6 Å apart. There, at one mean-value k-point, away from Γ, VASP relaxed 57 defect structures with PBEsol, and then, with r²SCAN, the best at each charge that the defect held. A relaxation stops, often at its first step in the second functional, once it is predicted to gain under 4 meV more in the first or 8 meV in the second (16 after its first step), and that gain is counted. One that runs out of steps may have up to 50 meV left. The size correction (after Kumagai and Oba) uses a static permittivity of 10.9 to 11.0 by axis. Of the structures in PBEsol, 24 began from random distortions, at charges of +1, 0, −1 and −2. Where PBEsol left other forms near the best there, the lowest few were relaxed in r²SCAN too. Last, seven in PBEsol began from the best structure of a nearby charge. That stage found no clearly lower state that is counted.", "With r²SCAN, VASP also ran the states that are stable or nearly so in a larger supercell, of 96 atoms whose images lie 13.9 Å apart, but at a charge of +1, a carrier that was held in the first cell didn't stay localised there by our test, which can be too strict. So they all keep the first cell's energies, of which that state's is less sure than usual.", "The search was cut short on the side of more positive charges, so one that isn't counted may be stable near the valence band.", "Only the nearest neighbours are listed, so longer bonds may be left out.", "Every value leaves out spin–orbit coupling, which in r²SCAN narrows the host's gap by 0.05 eV (3%).", "The host was relaxed with its symmetry kept. On a coarser k-mesh that both codes took, VASP's gap with the supercell's PAW files differs from our DFT code's in HSE06 by +0.003 eV (+0.1%), and in DD-RSH-CAM by +0.011 eV (+0.5%).", "DD-RSH-CAM's share of exact exchange comes from the electronic permittivity in r²SCAN, and wasn't made self-consistent. Fitted to the screening in the random-phase approximation on r²SCAN's bands, its inverse range is 1.22 Å⁻¹.", "The search can still miss a lower structure. In 91 settled defects of a random sample, twelve further random starting structures at each charge that they held lowered the least energy at some Fermi level by over 0.1 eV in 11, in r²SCAN's first supercell. The median of those falls was 0.4 eV (17% of the gap), and the largest 1.9 eV. Counting unstable charges too, 27 of 424 states fell by over 0.1 eV. This record's values include no such further random structures.", "To scale any error here, 0.1 eV is 4.4% of this crystal's gap in HSE06. The tests and other runs of ours that the methods' notes cite mostly used earlier builds of the programs."], "on r²SCAN": ["Aligned by the mean electrostatic potential, HSE06's valence-band top lies 0.27 eV below r²SCAN's, and its conduction-band bottom 0.08 eV above r²SCAN's, whose gap is 1.92 eV with the supercell's settings. Unless it is said below, a deep level stays put while those edges move, so its depth changes by that edge's shift.", "The level (+1/−1) takes more than one electron at once (negative U), and there the charge 0 lies 0.11 eV higher.", "At a charge of −2, it has 4 P at 2.62 Å, where In had 4 P at 2.54 Å. At a charge of −1, with one unpaired electron and 62% of the atoms' spin on two P, it has 4 P at 2.63 to 2.68 Å, where In had 4 P at 2.54 Å. At a charge of +1, with one unpaired electron and 66% of the atoms' spin on two P, it has 4 P at 2.73 to 2.82 Å, where In had 4 P at 2.54 Å, and lies 0.6 Å off the site, and 2 P atoms have moved 0.8 to 0.9 Å away from the defect's site, and two P have formed a bond of 2.27 Å.", "These energies put the crystal 14 meV per atom above its competing phases of other formulas, which is within the functional's error, so it is taken as level with them, which narrows the chemical potentials' range or fixes them.", "At a charge of −1 the defect can capture an electron from the conduction-band bottom, which frees 1.29 eV. The atoms then move, by 1.4 amu^½ Å in mass-weighted distance, and give 0.19 eV to phonons, so the emission peaks at 1.09 eV. Of that relaxation, 0.06 eV is the correction for the cell's size, mostly for the ions' polarisation beyond it. The motion and its forces are only those within the cell. By the forces that set off that motion, the phonons' mean energy is 35 meV, and so the Huang–Rhys factor is 5.5. That makes the band 0.19 eV wide at half its height in the cold, and 0.25 eV at 300 K. The two states' parabolas cross 1.6 eV up, which is the classical barrier to capture without light. Any error in HSE06's gap passes into these energies. Stiff modes rule the phonons' mean energy, so the Huang–Rhys factor is a lower bound. In our tests of an earlier version of this method in GaN, emission peaks were 0.15 to 0.9 eV too low, or 4 to 26% of its gap.", "With the Fermi level at the valence-band top, the formation energy is 3.89 eV at a charge of +3 and 3.60 eV at +2. By these runs those charges are never stable, and in a larger cell the defect may not keep them.", "With the Fermi level less than 0.08 eV below the conduction-band bottom its energy is below zero, so it would form until it had pushed the Fermi level back.", "The chemical potentials rest on energies at 0 K in r²SCAN, by our DFT code, of the elements, the host and any competing phases, each relaxed within its symmetry and searched for lower magnetic states in small cells. Those phases were picked from lists of known and predicted crystals by earlier calculations and learned potentials' estimates, so one may have been missed. Unmeasured cells that seem to be only the host with a little of the guest weren't counted.", "The formation energy depends only on the difference between the two chemical potentials, and other pairs may give the same."], "on HSE06": ["Our DFT code then relaxed the perfect cell and seven of the defect's structures in HSE06, on the same lattice. The perfect cell's atoms moved by up to 0.01 Å, which gained 0.00 eV, and the defect's structures were given the same moves beforehand. The valence-band top and the gap of 2.27 eV are HSE06's by our DFT code for the crystal's own cell, whose atoms were relaxed likewise, but on a k-mesh and with its symmetry kept. That hardly changed the gap.", "At each structure's end our DFT code searched for a lower electronic state, with the net spin free. The atoms were held in that search, so it can miss a state that is lower only once they have moved. For the states that count it found none more than 0.03 eV lower.", "At a charge of 0 the defect was also relaxed from the structure and spin that it has in DD-RSH-CAM, which gave no clearly lower state that it holds tightly.", "As the Fermi level rises through the gap, the defect's charge goes from +1 to 0, then −1, then −2. (+1/0) lies 0.36 eV above the valence-band top and 1.91 eV below the conduction-band bottom. (0/−1) lies 0.49 eV above the valence-band top and 1.77 eV below the conduction-band bottom. (−1/−2) lies 0.85 eV above the valence-band top and 1.41 eV below the conduction-band bottom.", "Counting from the valence-band top, the study from r²SCAN's energies, in the same gap, has (+1/−1) at 0.40 eV; (−1/−2) at 0.98 eV.", "At a charge of −2, it has 4 P at 2.62 Å, where In had 4 P at 2.53 Å. At a charge of −1, with one unpaired electron and 62% of the atoms' spin on two P, it has 4 P at 2.62 to 2.68 Å, where In had 4 P at 2.53 Å. At a charge of 0, with two unpaired electrons and 51% of the atoms' spin on two P, it has 4 P at 2.65 to 2.75 Å, where In had 4 P at 2.53 Å. At a charge of +1, with one unpaired electron and 63% of the atoms' spin on two P, it has 4 P at 2.71 to 2.83 Å, where In had 4 P at 2.53 Å, and lies 0.6 Å off the site, and 2 P atoms have moved 0.8 to 0.9 Å away from the defect's site, and two P have formed a bond of 2.27 Å.", "The defect's own relaxation in HSE06 gained 0.02 eV at +3, 0.02 eV at +2, 0.01 eV at +1, 0.06 eV at 0, 0.00 eV at −1 and 0.00 eV at −2.", "At a charge of −1 the defect can capture an electron from the conduction-band bottom, which frees 1.41 eV. The atoms then move, by 1.5 amu^½ Å in mass-weighted distance, and give 0.20 eV to phonons, so the emission peaks at 1.21 eV. Of that relaxation, 0.06 eV is the correction for the cell's size, mostly for the ions' polarisation beyond it. The motion and its forces are only those within the cell. By the forces that set off that motion, the phonons' mean energy is 35 meV, and so the Huang–Rhys factor is 5.6. That makes the band 0.20 eV wide at half its height in the cold, and 0.25 eV at 300 K. The two states' parabolas cross 1.9 eV up, which is the classical barrier to capture without light. Any error in HSE06's gap passes into these energies. Stiff modes rule the phonons' mean energy, so the Huang–Rhys factor is a lower bound. This hybrid's light, as it's calculated here, wasn't checked against measurement.", "The charge 0 is stable by only 0.07 eV, which is within this method's error, so it may not be stable at all.", "The search can miss holes that are trapped on separate anions, and the hybrid was given a further start for them only where its notes say so, on one choice of atoms. So a state with several holes may lie lower than any here, by some tenths of an eV or more, which would move or add levels on the valence band's side."], "on DD-RSH-CAM": ["Our DFT code then relaxed the perfect cell and seven of the defect's structures in DD-RSH-CAM, on the same lattice. The perfect cell's atoms hardly moved. The valence-band top and the gap of 2.38 eV are DD-RSH-CAM's by our DFT code for the crystal's own cell, whose atoms were relaxed likewise, but on a k-mesh and with its symmetry kept. That hardly changed the gap. DD-RSH-CAM's share of exact exchange falls from 100% at short range to 12% at long range, which is the inverse of the crystal's electronic permittivity, and is half way between at 0.4 Å.", "At each structure's end our DFT code searched for a lower electronic state, with the net spin free. The atoms were held in that search, so it can miss a state that is lower only once they have moved. For the states that count it found none more than 0.03 eV lower.", "At a charge of 0 the defect was also relaxed from the structure and spin that it has in HSE06, which gave the state that counts, whose gain on relaxing is from there.", "As the Fermi level rises through the gap, the defect's charge goes from +1 to 0, then −1, then −2. (+1/0) lies 0.41 eV above the valence-band top and 1.96 eV below the conduction-band bottom. (0/−1) lies 0.59 eV above the valence-band top and 1.79 eV below the conduction-band bottom. (−1/−2) lies 0.96 eV above the valence-band top and 1.41 eV below the conduction-band bottom.", "Counting from the valence-band top, the study from r²SCAN's energies, in HSE06's gap of 2.3 eV, has (+1/−1) at 0.40 eV; (−1/−2) at 0.98 eV. That puts (+1/−1) 1.87 eV and (−1/−2) 1.29 eV below HSE06's conduction-band bottom.", "At a charge of −2, it has 4 P at 2.61 Å, where In had 4 P at 2.54 Å. At a charge of −1, with one unpaired electron and 62% of the atoms' spin on two P, it has 4 P at 2.61 to 2.67 Å, where In had 4 P at 2.54 Å. At a charge of 0, with two unpaired electrons and 51% of the atoms' spin on two P, it has 4 P at 2.65 to 2.73 Å, where In had 4 P at 2.54 Å. At a charge of +1, with one unpaired electron and 63% of the atoms' spin on two P, it has 4 P at 2.70 to 2.83 Å, where In had 4 P at 2.54 Å, and lies 0.6 Å off the site, and 2 P atoms have moved 0.8 to 0.9 Å away from the defect's site, and two P have formed a bond of 2.26 Å.", "At a charge of +2 it can rearrange, but the best such structure that was found misses being stable by 0.79 eV where it comes nearest: it has 4 P at 2.62 to 2.87 Å, where In had 4 P at 2.54 Å, and lies 1.0 Å off the site, and one P atom has moved 1.3 Å off its site, and two P have formed a bond of 2.25 Å.", "The defect's own relaxation in DD-RSH-CAM gained 0.02 eV at +3, 0.02 eV at +2, 0.01 eV at +1, 0.01 eV at 0, 0.01 eV at −1 and 0.00 eV at −2.", "At a charge of −1 the defect can capture an electron from the conduction-band bottom, which frees 1.41 eV. The atoms then move, by 1.6 amu^½ Å in mass-weighted distance, and give 0.20 eV to phonons, so the emission peaks at 1.21 eV. Of that relaxation, 0.06 eV is the correction for the cell's size, mostly for the ions' polarisation beyond it. The motion and its forces are only those within the cell. By the forces that set off that motion, the phonons' mean energy is 35 meV, and so the Huang–Rhys factor is 5.7. That makes the band 0.20 eV wide at half its height in the cold, and 0.26 eV at 300 K. The two states' parabolas cross 1.9 eV up, which is the classical barrier to capture without light. Any error in DD-RSH-CAM's gap passes into these energies. Stiff modes rule the phonons' mean energy, so the Huang–Rhys factor is a lower bound. This hybrid's light, as it's calculated here, wasn't checked against measurement.", "The charge 0 is stable by only 0.09 eV, which is within this method's error, so it may not be stable at all.", "The search can miss holes that are trapped on separate anions, and the hybrid was given a further start for them only where its notes say so, on one choice of atoms. So a state with several holes may lie lower than any here, by some tenths of an eV or more, which would move or add levels on the valence band's side."]}, "run_times": ["HSE06 single point, with a search for lower states, in our DFT code, 2 runs (48 atoms): 34 to 75 s each on 8 vCPUs (AMD EPYC).", "HSE06 relaxation, with a search for lower states, in our DFT code, 8 runs (48 atoms): 55 to 693 s each on 8 vCPUs (AMD EPYC, Intel Xeon).", "HSE06 band edges of the host in our DFT code (4 atoms): 3 s on 16 vCPUs (AMD EPYC).", "HSE06 relaxation of the host's own cell in our DFT code (4 atoms): 10 s on 8 vCPUs (Intel Xeon).", "HSE06 band edges of the host in our DFT code (4 atoms): 5 s on 8 vCPUs (AMD EPYC).", "DD-RSH-CAM single point, with a search for lower states, in our DFT code, 2 runs (48 atoms): 40 to 146 s each on 8 vCPUs (AMD EPYC).", "DD-RSH-CAM relaxation, with a search for lower states, in our DFT code, 8 runs (48 atoms): 100 to 695 s each on 8 vCPUs (AMD EPYC, Intel Xeon).", "DD-RSH-CAM band edges of the host in our DFT code (4 atoms): 5 s on 16 vCPUs (AMD EPYC).", "DD-RSH-CAM relaxation of the host's own cell in our DFT code (4 atoms): 28 s on 8 vCPUs (Intel Xeon).", "DD-RSH-CAM band edges of the host in our DFT code (4 atoms): 12 s on 8 vCPUs (Intel Xeon).", "HSE06 single point of a reference in our DFT code, 2 runs (1 atoms): 14 to 15 s each on 8 vCPUs (AMD EPYC).", "r²SCAN single point, with a search for lower states, in our DFT code, 4 runs (48 atoms): 29 to 108 s each on 8 vCPUs (Intel Xeon).", "r²SCAN single point of a reference in our DFT code, 2 runs (1 atoms): 4 to 6 s each on 8 vCPUs (AMD EPYC).", "G₀W₀ of the host in our DFT code (4 atoms): 7 s on 16 vCPUs (AMD EPYC).", "G₀W₀ of a doped supercell in our DFT code (48 atoms): 31 s on 16 vCPUs (AMD EPYC)."]}